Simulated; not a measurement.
{"formula": "Eu(NO3)(OH)2", "space_group": "P2_1", "property": "electric field gradients and quadrupole couplings", "method": {"name": "r²SCAN+rVV10", "program": "dft", "known_error": "In our tests on 74 crystals, none a known magnet or with a U, 83 quadrupole couplings lay typically 10% from the measured ones, but small ones can be far off, and in four salts with nearly degenerate d orbitals Fe's Mössbauer splittings were mostly 1.6 to 3 times too large."}, "notes": ["The gradients are for atoms at rest. Vzz is the tensor's principal value of largest size. A coupling is the size of eQVzz/h, for the isotope's tabulated quadrupole moment Q (Stone, IAEA, INDC(NDS)-0833, 2021). A site's number counts its element's sites in the structure's order.", "Spin–orbit coupling is left out, which can move the gradients at and beside Eu. In our tests it moved some heavy elements' by next to nothing, and Bi's in Bi₂Se₃ by over half.", "The gradients are those of the magnetic state, whose order, uneven filling of the orbitals or slight distortion can give a site a gradient or an asymmetry that the structure's symmetry forbids. Where it makes a site's atoms differ, the largest is given. An NQR line leaves out the hyperfine field of that order, which would split it.", "Our tests had no ²H, and no ¹⁴N in a molecule. Where water or a CH₃, NH₃ or NH₄ group turns, a measured coupling is an average, and can be far smaller.", "The remaining notes are on the crystal's structure and ground state.", "r²SCAN puts Eu's filled 4f levels too high, which narrows the gap of a compound of divalent Eu or closes it, and its volume can be 5% too small. It also binds trivalent Eu too weakly, by about 0.6 eV for each Eu atom beyond its usual error, in our test against measurement.", "Beside the open 4f shell of trivalent Ce, Eu or Yb, the gap in r²SCAN+rVV10 usually opens at the 4f levels, and was 4 to 8 times too narrow in our tests on five oxides.", "r²SCAN+rVV10 can choose the wrong magnetic order, or give one to a crystal that really has none."], "caution": "Some of these results are doubtful; see the notes after them.", "values": {"sites": {"Eu": {"Vzz_1e21_V_per_m2": null}, "N": {"Vzz_1e21_V_per_m2": -0.76, "asymmetry": 0.83, "Vzz_axis": "at 81° to its shortest bond (to O)", "isotope": "14N", "quadrupole_coupling_size_MHz": 0.377, "highest_NQR_line_MHz": 0.361}, "H1": {"Vzz_1e21_V_per_m2": 4.13, "asymmetry": 0.01, "isotope": "2H", "quadrupole_coupling_size_MHz": 0.286, "highest_NQR_line_MHz": 0.215}, "H2": {"Vzz_1e21_V_per_m2": 4.01, "asymmetry": 0.01, "isotope": "2H", "quadrupole_coupling_size_MHz": 0.277, "highest_NQR_line_MHz": 0.209}, "O1": {"Vzz_1e21_V_per_m2": 11.3, "asymmetry": 0.15, "isotope": "17O", "quadrupole_coupling_size_MHz": 7.01, "highest_NQR_line_MHz": 2.09}, "O2": {"Vzz_1e21_V_per_m2": 21.0, "asymmetry": 0.7, "isotope": "17O", "quadrupole_coupling_size_MHz": 13.0, "highest_NQR_line_MHz": 3.61}, "O3": {"Vzz_1e21_V_per_m2": -20.4, "asymmetry": 0.98, "isotope": "17O", "quadrupole_coupling_size_MHz": 12.6, "highest_NQR_line_MHz": 3.36}, "O4": {"Vzz_1e21_V_per_m2": 22.1, "asymmetry": 0.62, "isotope": "17O", "quadrupole_coupling_size_MHz": 13.7, "highest_NQR_line_MHz": 3.86}, "O5": {"Vzz_1e21_V_per_m2": 10.3, "asymmetry": 0.03, "isotope": "17O", "quadrupole_coupling_size_MHz": 6.4, "highest_NQR_line_MHz": 1.92}}}, "structure": {"cell": {"a": 6.224, "b": 3.759, "c": 7.63, "beta": 97.96}, "sites": [["Eu", "2a", 0.2318, 0, 0.4044], ["N", "2a", 0.2818, 0.3843, 0.0643], ["H", "2a", 0.1048, -0.0038, 0.7684], ["H", "2a", 0.3352, 0.4786, 0.6888], ["O", "2a", 0.028, 0.0041, 0.6488], ["O", "2a", 0.1576, 0.1222, 0.0679], ["O", "2a", 0.3161, 0.5226, 0.9261], ["O", "2a", 0.3736, 0.5013, 0.213], ["O", "2a", 0.3748, 0.4939, 0.5706]], "relaxed_in": "r²SCAN+rVV10", "starting_structure": "a guess, made by putting other elements into another crystal's structure, and relaxing or resizing it with learned potentials"}, "ground_state": {"method": "r²SCAN+rVV10", "program": "dft", "energy_above_hull_meV_per_atom": 0, "magnetic_order": "antiferromagnetic", "kind_of_order_is_decided_in_this_method": false}, "notes_on_the_results": {"notes": ["In 10²¹ V/m², Vzz comes out as +8.2 (asymmetry 0.77) at Eu. That isn't given as a value, since the f shell isn't half full, and this calculation can't be relied on for which of its orbitals are filled.", "By Löwdin's projections, N's p orbital along the axis of Vzz holds 1.14 electrons, and the two across it 0.98 each on average. These counts move charge from anions to cations, so they compare only between sites with like neighbours, and to about 0.03 electron. In our tests an imbalance of under 0.2 electron followed the gradient poorly.", "Where the asymmetry is near 1, Vzz's sign and axis say little.", "The remaining notes are on the crystal's structure and ground state.", "Its Eu has a moment of about 6 μB, which marks it as trivalent, or nearly so. The real trivalent ion has no moment in its ground state, since its orbital moment, which is left out here, cancels its spin. r²SCAN+rVV10 also puts its one empty majority-spin 4f level at or just above the Fermi level, which closes any real gap or makes it far too narrow.", "The magnetic order is undecided, since the lowest states are too close to rank with confidence.", "The gap depends on the order: in r²SCAN+rVV10 and on the same k-points, another state, with a net moment of 6.0 μB per formula unit, has a gap that is 0.11 eV narrower."]}, "run_times": {"this_property": ["r²SCAN+rVV10 single point with electric field gradients (36 atoms, 112 k-points, spin-polarised): 2.8 min on 16 vCPUs (Intel Xeon).", "r²SCAN+rVV10 single point (36 atoms, 112 k-points, spin-polarised): 6.1 min on 16 vCPUs (Intel Xeon).", "Together these used 2.4 vCPU-hours."]}}